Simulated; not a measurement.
{"formula": "Ac2MgGa7", "space_group": "P-4m2", "property": "orbital make-up of the electronic states", "method": {"name": "r²SCAN, with Löwdin's projections of the states", "program": "our DFT code", "known_error": "In our tests on 61 crystals, our DFT code and VASP agreed within 0.05 eV on a centre and 1 point on a share nine times in ten, but another choice of orbitals often changes a share by 10 to 60% of itself, and typically moves a centre by 0.1 eV, or by 0.3 for an early metal's d and 0.7 for a metal's p."}, "notes": ["Our DFT code projects the states on free atoms' orbitals, made orthogonal by Löwdin's method, and our own script averages over energy, so counts and shares are approximate.", "A shell's centre is the mean energy of the middle 80% of its filled states, over all its element's atoms, and its marks are the means around their 10% and 90% points. Its count includes its share of the bonds, so a formally empty shell has one too.", "Energies are from the Fermi level, and states are counted down to −12 eV, or −17 for Ac 6d, Ga 4s and Ga 4p. A shell may have gaps between its marks, so its centre is a mean and needn't be a level. Weight in a distant band can pull a mark far out, and the centre too.", "Densities of states are of both spins, and are converged to about 5%, except beside narrow peaks and in dips. Those at the Fermi level are averaged over about 0.1 eV, so beside a steep edge they take in its tail.", "The rest of the states lies in shells that aren't named, such as most elements' outer s, or in no orbital, as between the atoms. Most metals' empty p shells aren't projected on, so their neighbours' counts and shares take in part of that weight.", "The d shell of Ac is wide enough to take in part of the neighbours' states, so its weight in the filled states and at the Fermi level can be too high.", "The f shell of Ac is empty in the free atom, so its count is mixed in from other states, and its weight in the filled states and at the Fermi level depends much on the projection.", "The values leave out spin–orbit coupling."], "structure": {"cell": {"a": 4.55, "c": 10.622}, "sites": [["Ac", "2g", 0, 0.5, 0.2588], ["Mg", "1a", 0, 0, 0], ["Ga", "1b", 0.5, 0.5, 0], ["Ga", "1c", 0.5, 0.5, 0.5], ["Ga", "1d", 0, 0, 0.5], ["Ga", "2g", 0, 0.5, 0.6235], ["Ga", "2g", 0, 0.5, 0.8619]], "relaxed_in": "r²SCAN", "starting_structure": "a calculated one from the Alexandria database"}, "values": {"filled_shells": {"Ac 6d": {"electrons_per_atom": 2.2, "centre_eV": -3.14, "lower_mark_eV": -8.1, "upper_mark_eV": -0.7}, "Ac 5f": {"electrons_per_atom": 0.4, "centre_eV": -3.21, "lower_mark_eV": -7.3, "upper_mark_eV": -0.5}, "Ga 4s": {"electrons_per_atom": 1.0, "centre_eV": -6.88, "lower_mark_eV": -9.8, "upper_mark_eV": -2.6}, "Ga 4p": {"electrons_per_atom": 2.2, "centre_eV": -3.56, "lower_mark_eV": -9.3, "upper_mark_eV": -1.0}}, "states_at_the_fermi_level_per_eV_per_atom": 0.28, "mean_states_per_eV_per_atom_in_ranges_from_the_fermi_level": {"−1.5 to 0 eV": 0.31, "−0.3 to 0 eV": 0.31, "0 to 0.3 eV": 0.31, "0 to 1.5 eV": 0.47}, "shares_at_the_fermi_level_percent": {"Ga 4p": 46, "Ac 6d": 26, "Ga 4s": 14, "Ac 5f": 7, "the rest": 7}, "states_at_the_fermi_level_per_eV_per_atom_of_its_element": {"Ac 6d": 0.36, "Ac 5f": 0.096, "Ga 4s": 0.055, "Ga 4p": 0.18}}, "ground_state": {"method": "r²SCAN", "program": "our DFT code", "energy_above_hull_meV_per_atom": 11, "magnetic_order": "none"}, "repeats": [{"of": "the analysis of the shells", "report": ["Our own script projected VASP's r²SCAN states of our DFT code's structure on free atoms' orbitals, made orthogonal by Löwdin's method, so counts and shares are approximate.", "Filled states per atom, of the shells that this analysis covers, with their centre, and in brackets their mean energies around the 10% and the 90% mark: Ac 6d, 2.2 electrons at −3.16 eV (−8.00 to −0.71); Ac 5f, 0.5 electrons at −3.15 eV (−6.94 to −0.48); Ga 4s, 1.0 electrons at −6.88 eV (−9.79 to −2.59); Ga 4p, 2.2 electrons at −3.54 eV (−9.11 to −1.00).", "Energies are from the Fermi level, and states are counted down to −12 eV, or −17 for Ac 6d, Ga 4s and Ga 4p. A shell may have gaps between its marks, and a little weight in a distant band can pull either one far out. The d shell of Ac is wide enough to take in part of its neighbours' states, so its count can be too high. The f shell of Ac is empty in the free atom, so what is counted in it is mixed in from other states, and depends much on the projection."]}, {"of": "the analysis of the Fermi level", "report": ["Our own script projected VASP's r²SCAN states of our DFT code's structure on free atoms' orbitals, made orthogonal by Löwdin's method, so counts and shares are approximate.", "States at the Fermi level, per eV and per atom of each element: Ac 6d 0.359, Ac 5f 0.099, Ga 4s 0.056 and Ga 4p 0.186. So the states there are 26% Ac 6d, 7% Ac 5f, 14% Ga 4s, 47% Ga 4p and 7% in other orbitals. The d shell of Ac is wide enough to take in part of its neighbours' states, so its share can be too high. The f shell of Ac is empty in the free atom, so its share depends much on the projection.", "All the states, of both spins, per eV and atom: 0.280 at the Fermi level. Below it they average 0.310 over 0.3 eV and 0.306 over 1.5 eV, and above it 0.307 and 0.467.", "Within 1.5 eV of the Fermi level, and averaged over about 0.1 eV, that density is highest (0.56) at +1.40 eV. It is lowest (0.18) at −0.45 eV."]}], "notes_on_the_results": {"notes": ["Within 1.5 eV of the Fermi level the density of states, per eV and atom and averaged over about 0.1 eV, is highest (0.57) at +1.40 eV. Within 1.5 eV of the Fermi level it is lowest (0.18) at −0.45 eV."]}, "run_times": {"this_property": ["Our DFT code, r²SCAN single point with density of states (10 atoms, 256 k-points, 1,575-point k-mesh for the density of states): 65 s on 16 vCPUs (Intel Xeon)."]}}